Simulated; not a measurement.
{"formula": "Sc2PtGa3", "space_group": "Pmm2", "property": "relaxed structure and formation energy", "method": {"name": "r²SCAN", "program": "dft", "known_error": "On alloys and other crystals with few anions or none in our tests, it missed measured formation enthalpies by 0.05 eV per atom and volumes by 1.5% on average. Its competing phases and elements may have used any of our builds. Put on one zero, their energies agreed within 0.13 meV per atom in nine of ten, but about one magnetic run in fifty ended in another state."}, "notes": ["A learned potential took the relaxation's first steps, and DFT finished it. No distortion of lower symmetry was looked for, except any that an order of spins or orbitals brings, so the crystal may be unstable against one.", "The values with spin–orbit coupling rest on a further run, with no atom moved. All the others leave it out.", "The hull is built from a list of measured and predicted phases of these elements, in the same method. Most of those were relaxed by a learned potential and then loosely by DFT, which in a few left the potential's cell as it was.", "In our tests the cohesive energies of 22 transition metals missed by 0.4 eV per atom on average, and a compound carries its elements' errors in proportion.", "The states at the Fermi level are averaged over about 0.1 eV.", "A label such as Sc1 counts that element's sites, in the structure's order.", "The formation energy is relative to hcp Sc (ferromagnetic in r²SCAN, unlike the real metal; the moments lower that metal by about 40 meV per Sc atom), fcc Pt and α-Ga."], "structure": {"cell": {"a": 3.286, "b": 4.314, "c": 7.455}, "sites": [["Sc", "1a", 0, 0, 0], ["Sc", "1b", 0, 0.5, 0.4722], ["Pt", "1c", 0.5, 0, 0.3211], ["Ga", "1c", 0.5, 0, 0.6544], ["Ga", "1d", 0.5, 0.5, 0.151], ["Ga", "1d", 0.5, 0.5, 0.8197]], "relaxed_in": "r²SCAN", "before_relaxation": {"source": "a calculated one from the Alexandria database", "space_group": "Pmm2", "cell": {"a": 3.259, "b": 4.385, "c": 7.525}, "sites": [["Sc", "1a", 0, 0, 0], ["Sc", "1b", 0, 0.5, 0.4719], ["Pt", "1c", 0.5, 0, 0.3185], ["Ga", "1c", 0.5, 0, 0.6524], ["Ga", "1d", 0.5, 0.5, 0.1505], ["Ga", "1d", 0.5, 0.5, 0.8173]]}}, "values": {"formation_energy_eV_per_atom": -0.858, "energy_above_hull_meV_per_atom": 81, "cohesive_energy_eV_per_atom": 4.57, "band_gap_eV": 0.0, "states_at_fermi_level_per_eV_per_atom": 0.48, "unenhanced_sommerfeld_coefficient_mJ_per_K2_per_mol_of_atoms": 1.12, "density_g_per_cm3": 7.76, "volume_Å3_per_atom": 17.62, "magnetic_order": "none", "formation_energy_with_spin_orbit_eV_per_atom": -0.853, "band_gap_with_spin_orbit_eV": 0.0, "states_at_fermi_level_with_spin_orbit_per_eV_per_atom": 0.47, "dimensions_of_bonding": 3, "is_polar": true, "nearest_neighbours_Å": {"Ga–Ga": 2.47, "Pt–Ga": 2.48, "Sc–Ga": 2.9, "Sc–Pt": 2.9}, "neighbours": {"Sc1": "2 Pt at 2.90 Å, 10 Ga (4 at 2.94, 4 at 3.03 and 2 at 3.06 Å) and 2 Sc at 3.29 Å", "Sc2": "8 Ga (2 at 2.90, 4 at 3.03 and 2 at 3.07 Å), 4 Pt at 2.94 Å and 2 Sc at 3.29 Å", "Pt": "3 Ga (1 at 2.48 and 2 at 2.50 Å) and 6 Sc (2 at 2.90 and 4 at 2.94 Å)", "Ga1": "2 Ga at 2.48 Å, 1 Pt at 2.48 Å and 6 Sc (4 at 3.03 and 2 at 3.06 Å)", "Ga2": "1 Ga at 2.47 Å, 2 Pt at 2.50 Å and 6 Sc (2 at 2.90 and 4 at 2.94 Å)", "Ga3": "3 Ga (1 at 2.47 and 2 at 2.48 Å) and 6 Sc (4 at 3.03 and 2 at 3.07 Å)"}, "shortest_distances_of_other_pairs_Å": {"Pt–Pt": 3.29}, "lowest_mixture_of_other_formulas": [{"formula": "Sc3PtGa5", "space_group": "P-62m", "share_of_atoms": 0.75, "formation_energy_eV_per_atom": -0.868, "structure_is_by_analogy": true}, {"formula": "ScPtGa", "space_group": "Pnma", "share_of_atoms": 0.25, "formation_energy_eV_per_atom": -1.152, "structure_is_from": "the Materials Project"}], "energy_above_that_mixture_meV_per_atom": 81}, "notes_on_the_results": {"notes": ["Another structure of this formula, one from Alexandria in space group Fmmm, lies 20 meV per atom below the crystal. That structure has a formation energy of −0.878 eV per atom and 17.5 Å³ per atom, and is listed with 12 atoms in its primitive cell. On its own mesh of k-points, that structure's gap is zero in r²SCAN.", "No lower state came from starting with parallel or opposed spins."]}, "run_times": {"relaxation_and_ground_state": ["The learned potential PET-MAD, first guess at the structure, which DFT may not use (6 atoms): 14 s on 4 vCPUs (AMD EPYC).", "r²SCAN single point, 11 runs: from 10 s (6 atoms, 288 k-points, light settings) to 59 s (12 atoms, 144 k-points, spin-polarised, light settings) on 4 vCPUs (Intel Xeon), summing to 5.2 min.", "r²SCAN single point (12 atoms, 144 k-points, spin-polarised, light settings): 12 s on 16 vCPUs (Intel Xeon).", "r²SCAN relaxation (6 atoms, 360 k-points, 6 steps): 32 s on 4 vCPUs (Intel Xeon).", "r²SCAN single point with band energies (6 atoms, 432 k-points, bands at 338 k-points): 12 s on 16 vCPUs (Intel Xeon).", "r²SCAN single point with density of states (6 atoms, 216 k-points, 1,728-point k-mesh for the density of states): 21 s on 4 vCPUs (Intel Xeon).", "r²SCAN+SOC single point with density of states (6 atoms, 216 k-points, 1,728-point k-mesh for the density of states): 37 s on 16 vCPUs (Intel Xeon).", "Together these used 42 vCPU-minutes."]}}